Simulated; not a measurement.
{"material": "amorphous SiO₂/largely crystalline HfO₂ with an oxide layer of Po, at 3.6×10¹⁴ cations/cm²", "family": "thinner and thicker dipole layers between amorphous silica and largely crystalline hafnia", "design": {"dopant": "Po", "codopant": null, "share": 50, "cations": 4}, "added_cations_1e14_per_cm2": {"Po": 3.63}, "method": "Learned potentials made this structure. NEP89 quenched the two films, and PET-MAD relaxed them, and then, with every mass set to 25 u, melted the middle of the stack at 5000 K, held it at 3200 K for 4.5 ps, cooled it to 1400 K in 9 ps and then to 100 K, and relaxed it. r²SCAN at 500 eV (PAW, Γ point, dipole correction) then relaxed it for up to 12 steps, towards 0.12 eV/Å. Atoms tagged 0 stayed where the potentials put them, and those tagged 2 moved as one body. The undoped stacks' and crystalline oxides' values were calculated beforehand in the DFT code, with the same PAW files. A threshold shift is the vacuum step of a blank, which is the same stack with a layer of HfO₂, less this stack's. The blank's layer has as many cations as this one. What HSE06 adds to the blank is taken from a blank with eight. No cell was tested for whether bonds still join the silica to the hafnia.", "check_against_measurements": "At this dose the method failed its check. With La, Al and Y, mean shifts from the blank were 0.165 V off, where predicting no shift gives 0.166, though the three came out in the measured order. From the stack with no layer, which wasn't the check's zero, they were 0.05 V off. The measured values were interpolated or scaled from other doses, and the other elements and quantities are unchecked at this one. No measured shift was compared for Po.", "limits": "There is no silicon channel, gate metal or fixed charge, and the layer was put at the interface by hand. The potentials have no explicit long-range electrostatics. PET-MAD's energies favour large dipoles more than r²SCAN's do, so it probably exaggerates differences between layers. The slab's free faces can set its gap. The melt's height is fixed by an assumed volume for each oxide, which the added thickness mostly repeats.", "note": "This is one small glass. Its step scatters from glass to glass by 0.6 to 1.2 V, depending on the layer, so only the mean of many is a prediction. A state's shares are as the DFT code divides it among the atoms, and another division would give other shares.", "zero_of_the_shifts": "The blank only adds HfO₂ to HfO₂, which should shift nothing, yet its vacuum step lies 0.21 ± 0.05 V from that of the stack with no layer, for an unknown cause. So the zero of these shifts is unsure by about that much, and those from the blank were mostly more negative than the measured ones.", "threshold_shift_of_all_cells_V": {"mean": -0.795, "standard_error": 0.072, "cells": 125, "mean_from_the_stack_with_no_layer": -0.567}, "r2SCAN": {"vacuum_step_hafnia_less_silica_eV": -1.227, "slab_gap_eV": 3.558, "highest_filled_state_shares": {"O": 0.85, "Si": 0.02, "Hf": 0.03, "Po": 0.1}, "lowest_empty_state_shares": {"O": 0.45, "Si": 0.01, "Hf": 0.06, "Po": 0.48}, "threshold_shift_V": -0.201, "largest_force_left_eV_per_angstrom": 2.095, "dopants": {"Po": {"effective_coordination_number": 3.95, "oxygen_bond_angstrom": 2.072, "share_of_its_oxygens_on_Si": 0.25, "share_of_its_oxygens_on_Hf": 0.81}}, "Si_O_Si_bridges": 44, "oxygens_on_one_Si": 8, "O_O_bonds": 0}, "structure_from_the_learned_potentials": {"cell_angstrom": [10.5, 10.5, 28.0], "elements": "O O O O O Si Si O O O O O O O Si O O Si O O O Si Si Si Si O O Si O O O Si O Si O O O O O O O Si O O O Si O Si O O Si Si O O Si O Si O O Si Si O O O Si O Si O O Si O Si O O O O Hf Hf O Hf Hf O O O O O O O O Hf O O Hf Hf O Hf O Hf Hf O O O Hf O Hf Hf O Hf O Hf O O O O Hf O Hf Hf O Hf O Hf O Hf O O O O O O O O O O O O O O O Hf Hf Hf O O O Po O O Po Po O O O O Po O", "tags": "000100001100000111100001011101001111100100100110101111101101001110011110211212212211111222212122211111211222112122121222111211122212112221212112111111111111", "positions_angstrom": [[8.595, 2.858, 5.229], [7.49, 2.323, 7.539], [4.572, 2.184, 7.824], [4.02, 9.429, 14.686], [8.938, 7.068, 8.48], [7.246, 3.088, 6.13], [4.482, 1.883, 6.234], [7.182, 4.684, 6.413], [7.706, 3.05, 11.658], [4.265, 10.147, 10.29], [0.291, 10.341, 7.894], [3.583, 8.041, 5.777], [9.866, 8.601, 6.187], [5.073, 6.066, 6.341], [10.054, 2.414, 5.831], [9.962, 4.451, 11.706], [2.038, 3.967, 12.055], [4.405, 2.993, 9.253], [3.484, 2.12, 10.281], [5.875, 2.416, 5.55], [7.478, 7.368, 6.379], [3.532, 6.531, 6.381], [8.811, 2.454, 8.461], [2.165, 7.759, 12.009], [6.568, 6.095, 6.916], [8.814, 3.766, 9.377], [1.693, 10.392, 10.273], [4.041, 0.952, 11.259], [2.935, 6.519, 7.902], [3.778, 4.514, 9.382], [10.207, 0.818, 5.493], [3.209, 9.513, 6.365], [2.66, 4.115, 16.854], [0.22, 1.096, 14.367], [9.25, 0.443, 14.638], [2.965, 0.59, 12.42], [9.135, 1.196, 9.358], [2.65, 5.409, 5.567], [6.499, 6.269, 8.537], [5.936, 2.812, 9.866], [4.184, 0.282, 5.989], [2.167, 3.931, 6.108], [1.182, 5.374, 9.891], [8.343, 9.506, 8.006], [10.048, 2.59, 7.441], [7.661, 6.824, 9.54], [5.35, 1.555, 12.033], [9.527, 10.202, 8.903], [7.916, 5.724, 10.721], [0.786, 3.398, 5.405], [3.757, 7.822, 14.648], [1.478, 0.044, 11.925], [9.437, 9.472, 10.36], [2.693, 8.015, 10.443], [0.967, 5.042, 11.487], [2.064, 4.099, 7.743], [2.934, 9.44, 9.622], [1.372, 0.088, 15.015], [1.741, 9.798, 5.769], [8.562, 4.24, 10.884], [8.673, 8.107, 7.211], [3.147, 9.31, 7.967], [1.153, 6.503, 12.126], [7.733, 2.966, 18.834], [7.913, 9.467, 11.031], [3.262, 2.797, 5.704], [2.335, 5.307, 8.814], [7.194, 8.206, 10.262], [7.206, 0.438, 10.773], [6.63, 1.935, 11.07], [7.918, 9.185, 12.591], [0.245, 10.005, 6.303], [3.916, 2.77, 22.704], [2.523, 2.725, 18.953], [3.382, 7.511, 13.036], [1.474, 2.77, 22.765], [1.124, 2.772, 17.484], [2.623, 4.519, 22.339], [9.124, 8.019, 20.75], [3.41, 0.689, 15.229], [0.035, 6.268, 21.24], [9.164, 9.774, 22.701], [4.908, 6.239, 19.222], [3.669, 2.476, 14.372], [2.474, 5.217, 14.524], [5.064, 9.876, 19.083], [0.262, 4.612, 17.359], [9.164, 2.773, 22.703], [6.722, 2.771, 22.758], [2.622, 1.019, 22.338], [6.403, 1.021, 20.94], [8.451, 3.786, 16.617], [7.869, 4.52, 22.332], [3.788, 4.562, 18.53], [1.474, 9.767, 22.763], [0.037, 2.771, 21.234], [9.126, 1.027, 20.747], [1.636, 5.826, 16.291], [3.71, 0.971, 18.591], [10.356, 9.801, 19.07], [7.704, 8.164, 16.725], [5.176, 8.04, 17.242], [2.623, 8.018, 22.34], [5.026, 6.862, 14.95], [6.39, 9.731, 17.291], [5.285, 6.271, 21.23], [6.399, 4.521, 20.941], [7.87, 8.02, 22.332], [0.339, 2.582, 15.01], [8.942, 0.959, 18.681], [3.876, 1.021, 20.753], [7.54, 5.785, 14.978], [6.723, 6.272, 22.756], [3.916, 9.773, 22.71], [9.015, 7.905, 18.454], [3.874, 8.025, 20.754], [3.811, 7.893, 18.664], [7.872, 1.021, 22.33], [1.151, 1.02, 20.949], [0.038, 9.768, 21.234], [2.57, 9.557, 18.41], [9.149, 4.638, 18.595], [2.402, 1.136, 16.967], [5.285, 2.771, 21.232], [7.844, 6.127, 18.113], [6.707, 9.871, 15.15], [10.265, 2.744, 19.103], [1.149, 4.522, 20.953], [1.476, 6.268, 22.771], [3.919, 6.271, 22.707], [10.417, 5.836, 15.099], [6.724, 9.772, 22.758], [10.17, 6.335, 19.197], [10.415, 8.192, 16.998], [9.121, 4.527, 20.748], [3.872, 4.525, 20.75], [9.164, 6.27, 22.712], [5.03, 2.677, 18.871], [1.151, 8.015, 20.952], [0.95, 9.84, 17.258], [5.285, 9.772, 21.235], [6.386, 6.48, 16.476], [1.278, 9.035, 12.458], [6.401, 8.022, 20.942], [10.354, 1.035, 17.237], [3.636, 4.216, 13.376], [7.84, 9.629, 18.776], [5.39, 4.817, 17.168], [6.511, 2.84, 17.217], [8.4, 9.06, 14.608], [2.616, 6.333, 18.131], [0.432, 1.008, 12.69], [2.508, 7.594, 15.684], [4.826, 0.707, 16.797], [9.081, 4.433, 14.752], [7.518, 0.985, 17.22]]}, "structure_after_r2SCAN": {"cell_angstrom": [10.5, 10.5, 28.0], "elements": "O O O O O Si Si O O O O O O O Si O O Si O O O Si Si Si Si O O Si O O O Si O Si O O O O O O O Si O O O Si O Si O O Si Si O O Si O Si O O Si Si O O O Si O Si O O Si O Si O O O O Hf Hf O Hf Hf O O O O O O O O Hf O O Hf Hf O Hf O Hf Hf O O O Hf O Hf Hf O Hf O Hf O O O O Hf O Hf Hf O Hf O Hf O Hf O O O O O O O O O O O O O O O Hf Hf Hf O O O Po O O Po Po O O O O Po O", "tags": "000100001100000111100001011101001111100100100110101111101101001110011110211212212211111222212122211111211222112122121222111211122212112221212112111111111111", "positions_angstrom": [[8.595, 2.858, 5.229], [7.49, 2.323, 7.539], [4.572, 2.184, 7.824], [3.902, 9.63, 14.422], [8.938, 7.068, 8.48], [7.246, 3.088, 6.13], [4.482, 1.883, 6.234], [7.182, 4.684, 6.413], [7.69, 3.065, 11.649], [4.218, 10.187, 10.31], [0.291, 10.341, 7.894], [3.583, 8.041, 5.777], [9.866, 8.601, 6.187], [5.073, 6.066, 6.341], [10.054, 2.414, 5.831], [9.953, 4.448, 11.663], [2.107, 4.557, 12.215], [4.405, 3.016, 9.247], [3.471, 2.179, 10.281], [5.875, 2.416, 5.55], [7.478, 7.368, 6.379], [3.532, 6.531, 6.381], [8.811, 2.454, 8.461], [1.689, 8.007, 11.858], [6.568, 6.095, 6.916], [8.786, 3.777, 9.353], [1.692, 10.615, 10.086], [4.012, 1.014, 11.256], [2.935, 6.519, 7.902], [3.805, 4.541, 9.347], [10.207, 0.818, 5.493], [3.209, 9.513, 6.365], [2.312, 4.618, 16.154], [0.038, 1.452, 13.911], [8.972, 0.987, 13.95], [2.847, 0.677, 12.361], [9.118, 1.193, 9.36], [2.65, 5.409, 5.567], [6.499, 6.269, 8.537], [5.927, 2.771, 9.877], [4.184, 0.282, 5.989], [2.167, 3.931, 6.108], [1.166, 5.392, 9.858], [8.343, 9.506, 8.006], [10.048, 2.59, 7.441], [7.657, 6.821, 9.533], [5.329, 1.535, 12.055], [9.527, 10.202, 8.903], [7.905, 5.729, 10.724], [0.786, 3.398, 5.405], [3.245, 8.179, 14.552], [1.347, 0.308, 11.691], [9.427, 9.463, 10.342], [2.461, 8.177, 10.389], [0.867, 5.252, 11.471], [2.064, 4.099, 7.743], [2.889, 9.545, 9.578], [1.053, 0.272, 14.526], [1.741, 9.798, 5.769], [8.555, 4.238, 10.863], [8.673, 8.107, 7.211], [3.147, 9.31, 7.967], [0.612, 6.822, 11.817], [7.422, 3.161, 18.308], [7.9, 9.435, 10.995], [3.262, 2.797, 5.704], [2.335, 5.307, 8.814], [7.159, 8.215, 10.198], [7.216, 0.42, 10.852], [6.613, 1.925, 11.106], [7.968, 8.927, 12.506], [0.245, 10.005, 6.303], [3.617, 3.034, 22.135], [2.246, 3.113, 18.212], [2.746, 7.743, 13.035], [1.175, 3.033, 22.196], [0.785, 3.049, 16.703], [2.325, 4.782, 21.77], [8.825, 8.282, 20.182], [3.133, 0.936, 14.751], [-0.264, 6.532, 20.672], [8.866, 10.037, 22.132], [4.677, 6.586, 18.51], [3.283, 2.757, 14.259], [1.131, 5.93, 14.384], [4.753, 10.165, 18.558], [-0.184, 4.82, 16.708], [8.865, 3.037, 22.134], [6.424, 3.034, 22.189], [2.324, 1.282, 21.769], [6.105, 1.285, 20.371], [7.943, 4.197, 16.087], [7.571, 4.784, 21.763], [3.391, 4.847, 17.951], [1.175, 10.031, 22.194], [-0.262, 3.034, 20.666], [8.827, 1.29, 20.178], [0.72, 6.564, 16.202], [3.396, 1.283, 18.094], [10.007, 10.004, 18.516], [7.322, 8.42, 16.426], [4.765, 8.462, 16.718], [2.324, 8.281, 21.772], [4.084, 6.85, 14.963], [6.095, 10.068, 16.863], [4.986, 6.535, 20.662], [6.1, 4.785, 20.372], [7.571, 8.283, 21.764], [0.364, 2.836, 14.664], [8.684, 1.215, 18.112], [3.577, 1.285, 20.184], [6.662, 6.192, 14.643], [6.424, 6.535, 22.187], [3.618, 10.037, 22.141], [8.653, 8.199, 18.055], [3.576, 8.288, 20.185], [3.377, 8.211, 18.136], [7.574, 1.285, 21.761], [0.853, 1.283, 20.38], [-0.26, 10.032, 20.665], [2.213, 9.927, 18.14], [8.758, 4.824, 18.066], [2.091, 1.28, 16.479], [4.987, 3.034, 20.663], [7.425, 6.344, 17.776], [6.486, 10.157, 14.695], [9.997, 2.998, 18.454], [0.851, 4.785, 20.384], [1.177, 6.532, 22.202], [3.62, 6.535, 22.138], [9.333, 6.774, 15.083], [6.425, 10.035, 22.19], [9.865, 6.544, 18.586], [10.213, 8.315, 16.692], [8.822, 4.79, 20.179], [3.573, 4.788, 20.182], [8.866, 6.534, 22.143], [4.76, 2.918, 18.426], [0.853, 8.278, 20.383], [0.785, 10.047, 16.74], [4.986, 10.035, 20.666], [5.826, 6.745, 16.438], [0.871, 9.349, 12.203], [6.102, 8.285, 20.373], [10.072, 1.174, 16.643], [2.899, 4.877, 14.198], [7.493, 9.964, 18.38], [4.993, 4.877, 16.656], [6.155, 2.977, 16.711], [8.316, 9.578, 14.409], [2.179, 6.59, 17.853], [0.368, 1.449, 12.267], [2.071, 8.388, 15.748], [4.576, 1.106, 16.357], [8.365, 5.258, 14.371], [7.301, 1.225, 16.63]]}, "run_times": ["melt and quench of 2 cells with the learned potential PET-MAD, 64 runs (156 atoms): 1,996 to 5,693 s each on 4 vCPUs (AMD EPYC, Intel Xeon).", "r²SCAN relaxation, 128 runs (156 atoms): 351 to 2,498 s each on 16 vCPUs (AMD EPYC, Intel Xeon).", "HSE06 single point, 4 runs (156 atoms): 860 to 1,402 s each on 16 vCPUs (AMD EPYC, Intel Xeon)."]}